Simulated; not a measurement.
{"formula": "La3SnO", "space_group": "P-1", "property": "band gap", "method": {"name": "HSE06, without phonons or spin–orbit coupling", "program": "dft", "known_error": "In our tests HSE06 closed several narrow gaps, of up to 0.3 eV, and an optical one of 0.75 eV. A zero can also be false where the real crystal has a lower symmetry."}, "notes": ["The calculation keeps the crystal's symmetry, so it could miss a gap that needs orbitals or charges to order, or atoms to pair."], "values": {"band_gap_eV": 0.0, "band_gap_with_spin_orbit_eV": null}, "structure": {"cell": {"a": 5.737, "b": 6.986, "c": 7.484, "alpha": 101.58, "beta": 93.12, "gamma": 93.1}, "sites": [["La", "2i", 0.2052, 0.1925, 0.4252], ["La", "2i", 0.2332, 0.644, 0.2122], ["La", "2i", 0.2986, 0.097, 0.8955], ["Sn", "2i", 0.2865, 0.6179, 0.7586], ["O", "2i", 0.0128, 0.114, 0.6747]], "relaxed_in": "r²SCAN+rVV10", "starting_structure": "a calculated one from the Alexandria database"}, "ground_state": {"method": "r²SCAN+rVV10", "program": "dft", "energy_above_hull_meV_per_atom": 108, "band_gap_eV": 0.0, "band_gap_with_spin_orbit_eV": 0.0, "magnetic_order": "none"}, "notes_on_the_results": {"notes": ["HSE06 with spin–orbit coupling wasn't run, since so plain a metal would have no gap with it either.", "The remaining notes are on the crystal's structure and ground state.", "The crystal lies 108 meV per atom above another structure of this formula, one from Alexandria in space group Pm-3m."]}, "run_times": {"this_property": ["HSE06 single point with band energies (10 atoms, 54 k-points, bands at 18 k-points): 55 s on 16 vCPUs (Intel Xeon)."]}}